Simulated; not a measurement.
{"formula": "C11H11N5O4", "space_group": "P-1", "property": "band gap", "method": {"name": "HSE06, without phonons or spin–orbit coupling, but for the values that name the coupling", "program": "dft", "known_error": ""}, "notes": ["Coordinates of k are in the reciprocal axes of the conventional cell."], "values": {"band_gap_eV": 3.48, "gap_type": "direct", "valence_top_at": "zone-boundary point k = (0.5, 0.5, 0.5)", "conduction_bottom_at": "zone-boundary point k = (0.5, 0.5, 0.5)", "least_direct_gap_eV": 3.48, "band_gap_with_spin_orbit_eV": 3.48}, "structure": {"cell": {"a": 4.155, "b": 10.472, "c": 13.543, "alpha": 77.57, "beta": 84.19, "gamma": 83.8}, "sites": [["C", "2i", 0.025, 0.125, 0.3222], ["C", "2i", 0.0237, 0.6795, 0.5652], ["C", "2i", 0.1474, 0.1999, 0.4693], ["C", "2i", 0.1487, 0.6412, 0.2179], ["C", "2i", 0.1228, 0.2926, 0.9268], ["C", "2i", 0.1735, 0.103, 0.4122], ["C", "2i", 0.1442, 0.7536, 0.713], ["C", "2i", 0.1736, 0.869, 0.1266], ["C", "2i", 0.1672, 0.6556, 0.6563], ["C", "2i", 0.2603, 0.7641, 0.2104], ["C", "2i", 0.3028, 0.7309, 0.808], ["H", "2i", 0.0503, 0.0494, 0.2778], ["H", "2i", 0.0484, 0.6048, 0.52], ["H", "2i", 0.0961, 0.0995, 0.9978], ["H", "2i", 0.2134, 0.564, 0.282], ["H", "2i", 0.2591, 0.1826, 0.5405], ["H", "2i", 0.2426, 0.5339, 0.848], ["H", "2i", 0.3089, 0.0093, 0.4377], ["H", "2i", 0.3046, 0.5622, 0.6816], ["H", "2i", 0.3934, 0.922, 0.7976], ["H", "2i", 0.4819, 0.5966, 0.9234], ["H", "2i", 0.5114, 0.811, 0.9051], ["O", "2i", 0.2508, 0.9829, 0.1068], ["O", "2i", 0.299, 0.313, 0.9892], ["O", "2i", 0.4419, 0.1117, 0.7182], ["O", "2i", 0.4669, 0.3171, 0.6481], ["N", "2i", 0.0197, 0.1699, 0.9368], ["N", "2i", 0.0325, 0.389, 0.8465], ["N", "2i", 0.3621, 0.61, 0.8598], ["N", "2i", 0.3893, 0.8307, 0.8413], ["N", "2i", 0.4587, 0.7796, 0.2851]], "relaxed_in": "r²SCAN+rVV10", "starting_structure": "a measured one from the Crystallography Open Database"}, "ground_state": {"method": "r²SCAN+rVV10", "program": "dft", "energy_above_hull_meV_per_atom": 255, "band_gap_eV": 2.71, "magnetic_order": "none"}, "notes_on_the_results": {"notes": ["The conduction bands are as low at the zone-boundary point k = (0.5, 0, 0.5), to within 0.01 eV.", "Spin–orbit coupling doesn't change the gap in r²SCAN on this structure, and so is taken not to change HSE06's.", "The remaining notes are on the crystal's structure and ground state.", "Its volume ends 7% smaller than in the measured structure from which it began. The calculation leaves out thermal and zero-point expansion."]}, "run_times": {"this_property": ["HSE06 single point with band energies (62 atoms, 20 k-points, bands at 5 k-points): 52 s on 32 vCPUs (Intel Xeon).", "r²SCAN single point, 2 runs (62 atoms): 14 s (20 k-points) and 34 s (80 k-points) on 16 vCPUs (Intel Xeon).", "r²SCAN single point with band energies, 2 runs (62 atoms, 20 k-points): 23 s (bands at 48 k-points) and 44 s (bands at 99 k-points) on 16 vCPUs (Intel Xeon).", "r²SCAN+SOC single point with band energies (62 atoms, 20 k-points, with a search for the band edges over many further k-points): 41 s on 16 vCPUs (Intel Xeon).", "Together these used 69 vCPU-minutes.", "Of these, the runs added for a study of the band edges with spin–orbit coupling (methods run: r²SCAN, r²SCAN+SOC) used 42 vCPU-minutes.", "A calculation may also rest on runs that weren't added for it."]}}